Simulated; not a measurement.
{"formula": "LiTlMnBr6", "space_group": "P312", "property": "band gap", "method": {"name": "HSE06, without phonons or spin–orbit coupling, but for the values that name the coupling", "program": "dft", "known_error": "In our tests on 44 magnetic insulators of 3d metals, HSE06 missed the measured gap, mostly an edge of absorption, by 0.7 eV on average, and was usually too wide."}, "notes": ["Whether the gap is direct is judged in the zone of the magnetic cell, which is twice as large as the crystal's primitive cell and folds its bands.", "HSE06 can hold up moments and open a false gap in a compound that is really a metal, as many with one d electron or a mixed valence are.", "That is with the moments along c, and is only an estimate, since a magnet's band edges may be other states in the two methods.", "The remaining notes are on the crystal's structure and ground state.", "r²SCAN+U+rVV10 can choose the wrong magnetic order, or give one to a crystal that really has none."], "structure": {"cell": {"a": 6.722, "c": 6.132}, "sites": [["Li", "1a", 0, 0, 0], ["Tl", "1d", "1/3", "2/3", 0.5], ["Mn", "1e", "2/3", "1/3", 0], ["Br", "6l", 0.3337, 0.0127, 0.7517]], "relaxed_in": "r²SCAN+U+rVV10 (U = 1.7 eV on Mn)", "starting_structure": "a calculated one from the Alexandria database"}, "values": {"band_gap_eV": 1.05, "gap_type": "indirect", "least_direct_gap_eV": 1.29, "band_gap_with_spin_orbit_eV": 1.05, "sizes_of_the_largest_moments_within_atomic_spheres_μB": {"Mn": 4.53}}, "ground_state": {"method": "r²SCAN+U+rVV10", "program": "dft", "energy_above_hull_meV_per_atom": 51, "band_gap_eV": 0.53, "band_gap_with_spin_orbit_eV": 0.52, "magnetic_order": "antiferromagnetic"}, "notes_on_the_results": {"notes": ["Spin–orbit coupling doesn't change the gap in r²SCAN+U+rVV10 on this structure, and so is taken not to change HSE06's."]}, "run_times": {"this_property": ["HSE06 single point with band energies (18 atoms, 18 k-points, bands at 7 k-points, spin-polarised): 81 s on 16 vCPUs (AMD EPYC)."]}}